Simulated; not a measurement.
{"formula": "C24H20O4PRe", "space_group": "I-4", "property": "orbital make-up of the electronic states", "method": {"name": "r²SCAN+rVV10, with Löwdin's projections of the states", "program": "our DFT code", "known_error": "In our tests on 61 crystals, our DFT code and VASP agreed within 0.05 eV on a centre and 1 point on a share nine times in ten, but another choice of orbitals often changes a share by 10 to 60% of itself, and typically moves a centre by 0.1 eV, or by 0.3 for an early metal's d and 0.7 for a metal's p."}, "notes": ["Our DFT code projects the states on free atoms' orbitals, made orthogonal by Löwdin's method, and our own script averages over energy, so counts and shares are approximate.", "A shell's centre is the mean energy of the middle 80% of its filled states, over all its element's atoms, and its marks are the means around their 10% and 90% points. Its count includes its share of the bonds, so a formally empty shell has one too.", "What a shell has below the lowest energy that is counted, as in the 2s bands of N, O and F, is left out, so its count can be short.", "Energies are from the valence-band top, and states are counted down to −12 eV. A shell may have gaps between its marks, so its centre is a mean and needn't be a level. Weight in a distant band can pull a mark far out, and the centre too.", "The shares of the highest filled and the lowest empty state are means over any states that are degenerate with them. Those within 0.3 eV can differ, since a flatter band nearby can outweigh that state.", "The rest of the states lies in shells that aren't named, such as most elements' outer s, or in no orbital, as between the atoms. Most metals' empty p shells aren't projected on, so their neighbours' counts and shares take in part of that weight.", "These states are calculated without spin–orbit coupling, which would split Re 5d.", "The remaining notes are on the crystal's structure and ground state.", "In a crystal of molecules, the gap in r²SCAN+rVV10 was typically 35 to 45% narrower than by G₀W₀ in our tests."], "caution": "The crystal's structure or ground state is in some doubt; see the notes after the results.", "structure": {"cell": {"a": 12.287, "c": 6.788}, "sites": [["Re", "2a", 0, 0, 0], ["H", "8g", 0.0107, 0.261, 0.2963], ["H", "8g", 0.0324, 0.6661, 0.9554], ["H", "8g", 0.0836, 0.8623, 0.523], ["H", "8g", 0.0942, 0.2357, 0.7388], ["H", "8g", 0.2209, 0.7916, 0.7556], ["C", "8g", 0.0481, 0.7058, 0.3985], ["C", "8g", 0.054, 0.3519, 0.962], ["C", "8g", 0.0708, 0.5945, 0.4052], ["C", "8g", 0.1025, 0.7762, 0.5251], ["C", "8g", 0.1254, 0.2967, 0.8392], ["C", "8g", 0.18, 0.7363, 0.6558], ["P", "2c", 0, 0.5, 0.25], ["O", "8g", 0.1054, 0.9552, 0.852]], "relaxed_in": "r²SCAN+rVV10", "starting_structure": "a measured one from the Crystallography Open Database"}, "values": {"filled_shells": {"Re 5d": {"electrons_per_atom": 3.9, "centre_eV": -3.88, "lower_mark_eV": -4.4, "upper_mark_eV": -3.7}, "H 1s": {"electrons_per_atom": 0.7, "centre_eV": -4.86, "lower_mark_eV": -9.0, "upper_mark_eV": -2.1}, "C 2p": {"electrons_per_atom": 2.9, "centre_eV": -3.78, "lower_mark_eV": -8.6, "upper_mark_eV": -0.3}, "P 3p": {"electrons_per_atom": 2.2, "centre_eV": -4.89, "lower_mark_eV": -9.1, "upper_mark_eV": -2.0}, "O 2p": {"electrons_per_atom": 4.7, "centre_eV": -1.73, "lower_mark_eV": -4.0, "upper_mark_eV": -0.3}}, "shares_within_0.3_eV_of_the_valence_band_top_percent": {"C 2p": 78, "O 2p": 21, "the rest": 1}, "shares_within_0.3_eV_of_the_conduction_band_bottom_percent": {"C 2p": 81, "P 3p": 6, "Re 5d": 1, "H 1s": 1, "O 2p": 1, "the rest": 12}, "shares_of_the_highest_filled_state_percent": {"C 2p": 78, "O 2p": 21, "the rest": 1}, "shares_of_the_lowest_empty_state_percent": {"C 2p": 80, "P 3p": 6, "Re 5d": 1, "H 1s": 1, "O 2p": 1, "the rest": 13}}, "ground_state": {"method": "r²SCAN+rVV10", "program": "our DFT code", "energy_above_hull_meV_per_atom": 208, "magnetic_order": "none"}, "notes_on_the_results": {"notes": ["The remaining notes are on the crystal's structure and ground state.", "The crystal's relaxation moved far from the starting structure."]}, "run_times": {"this_property": ["Our DFT code, r²SCAN+rVV10 single point with density of states (50 atoms, 5×5×5 k-mesh, 10×10×10 k-mesh for the density of states): 3.7 min on 16 vCPUs (AMD EPYC)."]}}